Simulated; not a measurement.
{"formula": "KTiS2", "space_group": "R-3m", "property": "magnetic ground state among collinear orders", "method": {"name": "r²SCAN", "program": "dft", "known_error": "On metals with no moment on V to Ni or in an f shell in our tests, it told rightly whether a magnet has a net moment or is an antiferromagnet in 4 of 7, gave moments to 7 of 18 that have no magnetic order, and made weak magnets' moments several times too large. Its competing phases and elements may have used one too. Put on one zero, their energies agreed within 0.13 meV per atom in nine of ten, but about one magnetic run in fifty ended in another state."}, "notes": ["The moments are spins alone, and a site's is that within a sphere whose radius is about 0.4 of its atom's shortest bond.", "Without a U, r²SCAN can turn an insulating sulfide or selenide with moments into a metal, as r²SCAN did GaV₄S₈ in our tests, though most such metals had no gap in HSE06 either.", "r²SCAN can give a metal moments that are too large, or that the real one lacks, and can choose the wrong order."], "caution": "Some of these results are doubtful; see the notes after them.", "values": {"magnetic_order": "antiferromagnetic", "kind_of_order_is_decided_in_this_method": false, "net_moment_μB_per_formula_unit": 0.0, "site_moments_μB": {"Ti": [0.78, -0.78]}, "list_of_orders": [{"order": "the ground state's order (spins opposed in none of the Ti–Ti pairs at 3.65 Å and all at 7.55 Å)", "energy_meV_per_magnetic_atom": -1.5}, {"order": "spins opposed in none of the Ti–Ti pairs at 3.65 Å and half at 7.55 Å", "energy_meV_per_magnetic_atom": -0.4}, {"order": "parallel spins", "energy_meV_per_magnetic_atom": 0}, {"order": "spins opposed in 1/3 of the Ti–Ti pairs at 3.65 Å and 1/6 at 7.55 Å", "energy_meV_per_magnetic_atom": 39}]}, "structure": {"cell": {"a": 3.655, "c": 21.752}, "sites": [["K", "3a", 0, 0, 0], ["Ti", "3b", 0, 0, 0.5], ["S", "6c", 0, 0, 0.2296]], "relaxed_in": "r²SCAN", "starting_structure": "a calculated one from the Materials Project"}, "ground_state": {"method": "r²SCAN", "program": "dft", "energy_above_hull_meV_per_atom": 34}, "notes_on_the_results": {"notes": ["By their coarse meshes of k-points, the list's energies can be several meV off.", "The magnetic order is undecided, since the lowest states are too close to rank with confidence. One of them has a net moment of 1.0 μB per formula unit, and the values are for another. Spins are parallel out to 7.31 Å, and opposed in all of the Ti–Ti pairs at 7.55 Å and in all at 8.39 Å. The spins form alternating (001) layers, 7.3 Å apart.", "This is the lowest state found from nine collinear starts. The list's distances and energies, per Ti, are from rougher runs with fewer k-points, on the structure relaxed from parallel spins. With the full k-points, and relaxed only where that promised a gain, this state lies 1.5 meV per Ti below parallel spins. Relaxing this order promised next to no gain, so its structure is the one to which the parallel start relaxed. The list leaves out further states, from +39 up.", "The Ti ions lie on a symmetry axis and, by a rough count from the net moment, may have their d level partly filled, and no run started from a Jahn–Teller distortion that alternates from ion to ion. So r²SCAN could have missed a gap that needs such a distortion, or an order of the orbitals or charges."]}}